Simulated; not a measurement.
{"formula": "Y6Ni2Cu", "space_group": "Immm", "property": "optical response and colour of a metal", "method": {"name": "r²SCAN", "program": "dft", "known_error": "In our tests on 21 metals, its reflectance near 633 nm missed the measured one by 4 percentage points in the median, but by 19 to 28 in copper, TiN and AuAl₂, and in an earlier test by 38 in VN."}, "notes": ["The spectrum is that of independent particles, without local fields or spin–orbit coupling. The free electrons' damping isn't calculated, but taken as 0.1 eV. The transitions between bands are smeared by 0.1 eV, and their lifetimes, which would smooth peaks and dips, are left out.", "A reflectance is a flat surface's at normal incidence, and the colour is that of its mirror reflection in daylight. They and ε are means over polarisations. The film is free-standing and has that mean ε, and the sunlight is AM1.5G. The sphere is far smaller than the wavelength, and a value for a range is a mean over photon energy.", "The lowest plasmon is taken as the first energy at which ε₁ rises through zero with an ε₂ under 2, or under 5 if that zero is sharp. The strongest peak of energy loss can lie far higher. Over 8 eV ε₁ often grazes zero, so the plasmon can be many eV wide, and another zero could have counted. Its energy hasn't been tested against measurement."], "values": {"unscreened_plasma_energy_of_free_electrons_eV": 1.69, "least_unscreened_plasma_energy_over_polarisations_eV": 1.26, "polarisation_of_plasmon_and_onset": "along c", "lowest_plasmon_eV": 11.93, "interband_onset_eV": null, "reflectance_percent": {"450 nm": 52, "550 nm": 56, "633 nm": 57, "650 nm": 57}, "permittivity_at_633_nm": {"ε1": -4.0, "ε2": 20}, "interband_ε2": {"0.5 eV": 66, "0.75 eV": 49, "1 eV": 38, "1.25 eV": 29, "1.5 eV": 26, "2 eV": 19, "3 eV": 10, "5 eV": 5.0}, "plasmonic_quality_−ε1/ε2_at_633_nm": 0.2, "colour_CIELAB": {"L*": 79, "a*": 0, "b*": 3, "C*": 3}, "sunlight_absorbed_by_an_opaque_piece_percent": 42, "daylight_through_a_10_nm_film_percent": 26, "width_of_hyperbolic_range_eV": 0.0, "absorption_of_a_small_sphere_in_water_um2_per_um3": {"400 to 700 nm": 19, "700 to 1350 nm": 5.4}, "mean_interband_ε2_from_800_to_2500_nm": 39}, "structure": {"cell": {"a": 9.378, "b": 9.558, "c": 9.729}, "sites": [["Y", "8l", 0, 0.3133, 0.2432], ["Y", "8m", 0.1903, 0, 0.1722], ["Y", "8n", 0.2738, 0.3238, 0], ["Ni", "4g", 0, 0.1572, 0], ["Ni", "4i", 0, 0, 0.3835], ["Cu", "2b", 0, 0.5, 0.5], ["Cu", "2d", 0.5, 0, 0.5]], "relaxed_in": "r²SCAN", "starting_structure": "a calculated one from the Alexandria database"}, "ground_state": {"method": "r²SCAN", "program": "dft", "energy_above_hull_meV_per_atom": 33, "magnetic_order": "none"}, "notes_on_the_results": {"notes": ["The free electrons' plasma energy is 1.69 eV (1.9 along a, 1.3 along b and 1.9 along c). The plasmon is given for light polarised along c, where the crystal conducts best. That polarisation's ε₁ first rises through zero at 0.50 eV, but with an ε₂ of 67 that is too damped to count as a plasmon. The lowest zero that is sharp, or has little loss, is the plasmon at 11.93 eV.", "For light polarised along c, the ε₂ of the transitions between bands is already over 1 at 0.3 eV, the lowest energy that is looked at, so no onset is given. A clear window, in which it stays under 1 just above the plasmon, is looked for only where the plasmon lies under 5 eV.", "At 633 nm, by axis, ε is −0.44 + 17i along a, −1.9 + 19i along b and −9.6 + 24i along c. Depending on the polarisation, it reflects 51% along a, 55% along b and 65% along c, a contrast of 14 points.", "The absorption of a small sphere of it in water has no strong, clear peak between 0.5 and 5 eV, but rises to 98 μm² per μm³ by 5 eV. The sphere's plasmon needs ε₁ near −3.5 and a small ε₂.", "From 0.3 eV, the lowest energy that is looked at, to 0.65 eV, ε₁ is negative for one polarisation and positive for another, and that is the widest of several such stretches. But to count as hyperbolic it has to be larger in size than ε₂ in both, and no such range is 0.05 eV wide. Within that stretch it comes nearest at 0.35 eV, where ε is −30 + 102i along a, 27 + 96i along b and −15 + 103i along c."]}, "run_times": {"this_property": ["r²SCAN single point with independent-particle optics (18 atoms, 192 k-points, 323 bands, k·p interpolation between the k-points): 1.9 min on 16 vCPUs (AMD EPYC)."]}}